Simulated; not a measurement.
{"formula": "Ba4LaPd3O12", "space_group": "C2/m", "property": "relaxed structure and formation energy", "method": {"name": "r²SCAN", "program": "dft", "known_error": "On oxides and halides in our tests, it missed measured formation enthalpies by 0.07 eV per atom and volumes by 1% on average. Its competing phases and elements may have used any of our builds. Put on one zero, their energies agreed within 0.13 meV per atom in nine of ten, but about one magnetic run in fifty ended in another state."}, "notes": ["A learned potential took the relaxation's first steps, and DFT finished it. No distortion of lower symmetry was looked for, except any that an order of spins or orbitals brings, so the crystal may be unstable against one.", "The hull is built from a list of measured and predicted phases of these elements, in the same method. Most of those were relaxed by a learned potential and then loosely by DFT, which in a few left the potential's cell as it was.", "In our tests the cohesive energies of 22 transition metals missed by 0.4 eV per atom on average, and a compound carries its elements' errors in proportion.", "The states at the Fermi level are averaged over about 0.1 eV.", "A label such as Ba1 counts that element's sites, in the structure's order.", "Our list of phases has no other structure of this formula, so none was compared.", "Without a U, r²SCAN can turn an insulating oxide or halide with moments into a metal.", "r²SCAN can give a metal moments that are too large, or that the real one lacks, and can choose the wrong order."], "caution": "Some of these results are doubtful; see the notes after them.", "values": {"formation_energy_eV_per_atom": -1.989, "energy_above_hull_meV_per_atom": 21, "cohesive_energy_eV_per_atom": 4.91, "band_gap_eV": 0.0, "states_at_fermi_level_per_eV_per_atom": 0.43, "unenhanced_sommerfeld_coefficient_mJ_per_K2_per_mol_of_atoms": 1.02, "density_g_per_cm3": 6.47, "volume_Å3_per_atom": 15.39, "magnetic_order": "ferromagnetic", "kind_of_order_is_decided_in_this_method": false, "net_moment_μB_per_formula_unit": 1.0, "dimensions_of_bonding": 3, "is_polar": false, "nearest_neighbours_Å": {"Pd–O": 1.94, "La–O": 2.31, "Ba–O": 2.72}, "neighbours": {"Ba1": "11 O at 2.72 to 3.32 Å [1 more O at 3.74 Å]", "Ba2": "12 O at 2.78 to 3.57 Å and 3 Pd (2 at 3.53 and 1 at 3.54 Å) [distorted BaO₁₂ cuboctahedron]", "La": "6 O (4 at 2.31 and 2 at 2.34 Å) [LaO₆ octahedron, angles 84 to 96°]", "Pd1 and Pd2": "6 O at 1.94 to 2.05 Å [PdO₆ octahedron, angles 80 to 98°]", "O1": "1 Pd at 1.96 Å, 1 La at 2.34 Å and 3 Ba (1 at 2.89 and 2 at 3.01 Å)", "O2": "2 Pd at 2.00 and 2.04 Å (83° apart) and 4 Ba (1 at 2.72, 2 at 2.95 and 1 at 3.31 Å)", "O3": "1 Pd at 1.94 Å, 1 La at 2.31 Å and 4 Ba (3 at 2.79 to 3.13 and 1 at 3.57 Å)", "O4": "2 Pd at 2.01 and 2.05 Å (82° apart) and 4 Ba at 2.78 to 3.32 Å"}, "shortest_distances_of_other_pairs_Å": {"Pd–Pd": 2.67, "Ba–Pd": 3.49, "Ba–La": 3.74, "Ba–Ba": 3.91}, "lowest_mixture_of_other_formulas": [{"formula": "BaPdO3", "space_group": "P6_3cm", "share_of_atoms": 0.583, "formation_energy_eV_per_atom": -1.664, "structure_is_by_analogy": true}, {"formula": "Ba5Pd2O9", "space_group": "P321", "share_of_atoms": 0.267, "formation_energy_eV_per_atom": -2.133, "structure_is_by_analogy": true}, {"formula": "La2O2(O2)", "space_group": "C2/m", "share_of_atoms": 0.15, "formation_energy_eV_per_atom": -3.141, "structure_is_by_analogy": true}], "energy_above_that_mixture_meV_per_atom": 21}, "structure": {"cell": {"a": 10.256, "b": 5.893, "c": 11.047, "beta": 112.76}, "sites": [["Ba", "4i", 0.1311, 0, 0.3839], ["Ba", "4i", 0.2689, 0, 0.8486], ["La", "2a", 0, 0, 0], ["Pd", "2d", 0, 0.5, 0.5], ["Pd", "4i", 0.4352, 0, 0.2417], ["O", "4i", 0.2467, 0, 0.1013], ["O", "4i", 0.3756, 0, 0.6016], ["O", "8j", 0.0026, 0.2624, 0.8456], ["O", "8j", 0.1121, 0.2756, 0.6389]], "relaxed_in": "r²SCAN", "before_relaxation": {"source": "a guess, made by putting other elements into another crystal's structure, and relaxing or resizing it with learned potentials", "space_group": "C2/m", "cell": {"a": 10.253, "b": 5.896, "c": 10.999, "beta": 112.58}, "sites": [["Ba", "4i", 0.1313, 0, 0.384], ["Ba", "4i", 0.2692, 0, 0.8502], ["La", "2a", 0, 0, 0], ["Pd", "2d", 0, 0.5, 0.5], ["Pd", "4i", 0.4352, 0, 0.2417], ["O", "4i", 0.2466, 0, 0.0997], ["O", "4i", 0.3749, 0, 0.6011], ["O", "8j", 0.0002, 0.262, 0.8442], ["O", "8j", 0.1128, 0.2748, 0.6379]]}}, "notes_on_the_results": {"notes": ["Through its 11 O, Ba1 shares faces with 7 Ba and 5 Pd, edges with 1 La and 1 Pd, and corners with 8 Ba and 3 Pd. Through its 12 O, Ba2 shares faces with 7 Ba, 3 La and 4 Pd, and corners with 8 Ba and 3 Pd. Through its 6 O, La shares faces with 6 Ba, edges with 2 Ba, and corners with 6 Pd. Through its 6 O, Pd1 shares faces with 6 Ba and 2 Pd, and corners with 6 Ba. Through its 6 O, Pd2 shares faces with 6 Ba and 1 Pd, an edge with 1 Ba, and corners with 3 Ba and 3 La.", "The formation energy is relative to bcc Ba, double hcp La, fcc Pd (ferromagnetic in r²SCAN, unlike the real metal; the moments lower that metal by about 10 meV per Pd atom) and O₂ molecules.", "The relaxed crystal is itself among the listed phases, one built by analogy with a form of Ba₄NdIr₃O₁₂.", "The magnetic order is undecided, since a rougher run with opposed spins, which are slight within the atomic spheres, ended near or below parallel spins and wasn't followed up.", "Its Fermi level lies about 0.1 eV below a gap of about 2.0 eV, with 1 hole between them for every 20 atoms. A functional without exact exchange, or a high symmetry, can spread out a carrier that the real crystal traps."]}, "run_times": {"relaxation_and_ground_state": ["The learned potential PET-MAD, first guess at the structure, which DFT may not use (20 atoms): 13 s on 4 vCPUs (AMD EPYC).", "r²SCAN single point, 2 runs (20 atoms): 12 s (64 k-points, light settings) and 27 s (32 k-points, spin-polarised) on 4 vCPUs (AMD EPYC).", "r²SCAN single point, 10 runs: from 10 s (20 atoms, 60 k-points, spin-polarised, light settings) to 34 s (20 atoms, 288 k-points, spin-polarised) on 16 vCPUs (AMD EPYC), summing to 2.8 min.", "r²SCAN relaxation (20 atoms, 147 k-points, spin-polarised, 5 steps): 33 s on 16 vCPUs (AMD EPYC).", "r²SCAN single point with band energies, 3 runs (20 atoms, 288 k-points, spin-polarised): from 33 s (bands at 15 k-points) to 60 s (bands at 232 k-points) on 16 vCPUs (AMD EPYC), summing to 2.2 min.", "Together these used 94 vCPU-minutes."]}}